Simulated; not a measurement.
{"film": "amorphous In–Ga–Zn oxide (In:Ga:Zn = 4:1:1)", "defect": "one H in an oxygen vacancy", "method": "Plane-wave PAW DFT in VASP 6.6.1, with the potentials In_d, Ga_d_GW, Zn, O and H, at 450 eV, in a periodic amorphous cell of about 72 metal atoms, made self-consistent at the one k-point (¼, ¼, ¼). Each run begins with a rough one in PBEsol, which in a charged cell gives a BRMIX warning, as it starts from neutral atoms. Every run is a single point at a structure that r²SCAN relaxed in our DFT code, in a cell that a learned potential had quenched. A defect's structure is a minimum from a search about one site. It needn't be the lowest there, nor its charge the stable one. The cell has one defect for about 100 O, and a uniform background cancels any charge. Its O are matched to the perfect film's by the least movement, which also names any vacant site, and a distance from the defect is from the nearest of that site and its H. r²SCAN and LAK are meta-GGAs, and HSE06 is a screened hybrid. A quadrupole coupling, as NMR sees it, is C_Q = eQV_zz/h, where V_zz is the largest principal value in size of the electric field gradient at the nucleus, with the atoms at rest and no spin. η is that tensor's asymmetry, from 0 to 1, and near 1 the sign of C_Q means little. Q is 2.85783 for ²H, −25.58 for ¹⁷O, 772 for ¹¹⁵In, 107 for ⁷¹Ga and 122 for ⁶⁷Zn, in mb (Pyykkö, Mol. Phys. 116, 1328, 2018), the last good to 8%. The cores are frozen, so their polarisation is left out. The atoms described are any H, any hydroxyl's O, the nearest metal to any H on metal and, where electrons are trapped, the nearby metal or pair of metals whose spheres gain most s electrons in r²SCAN. Beside an H, those must also match the metals that hold the electrons in our DFT code. If that leaves no O or no metal, the most changed one is added, which is that within 4 Å whose 1s level the defect moves most, up or down. In, Ga and Zn count as bonded to O within 2.65, 2.35 and 2.5 Å, and to H within 2.45, 2.2 and 2.25, and H to O within 1.3.", "film's_making": "The film is modelled by 7 cubic, periodic and stoichiometric cells of 174 atoms, with no surface and no hydrogen of their own. A learned potential cooled each from a melt, at 10 K/ps from 1,900 to 700 K, at no pressure. 1 more of this film's cells was dropped for beginning to crystallise. r²SCAN relaxed the cells to zero pressure, though a cube keeps a shear stress of about 1 GPa, and aged them: it put a vacancy (neutral, and +2) or a proton at each O, or a hydride beside each metal atom, relaxed, undid that and relaxed again, and kept any form that was over 0.04 eV lower with no O–O or metal–metal bond. A wider search can still find lower ones. A sputtered or ALD film isn't made so, and its structure may differ.", "known_errors": "Against PySCF's r²SCAN with all electrons in 11 small molecules, the gradients at In, Ga and Zn were on average 10 to 12% too small with the usual potentials, and 2 to 4% with semicore ones, which free the next s and p shells. With either they were about 4% too small at O, and 3% too large at H. In four cells of amorphous InGaZnO₄, semicore potentials raised In's by 10%, Ga's by 9% and Zn's by 4%. No value here is corrected for that. In five defects' cells with the usual potentials, a cutoff of 600 eV or four k-points moved an element's in r²SCAN by under 1% on average. No larger cell was tried, and no second code has repeated a film.", "lab_check": "Against seven measured couplings of Zn, Ga and O in crystalline oxides and hydroxides, r²SCAN's median miss was 20%, which misses our bar of 15%, LAK's 20% and HSE06's 18%. r²SCAN's were 20 to 26% too small at three Ga, 43% at the one Zn, and up to 17% too large at three O. With semicore potentials, which we tried afterwards, its median miss was 18%. We found none at In or H, or in a film.", "series": "Quadrupole couplings: single H atoms in oxygen vacancies in amorphous In–Ga–Zn oxide (In:Ga:Zn = 4:1:1)", "cell": {"name": "cell 2, site 167", "atoms_with_no_defect": "In48 Ga12 Zn12 O102", "side_Å": 13.23, "film's_density_g/cm³": 6.37}, "charge": "−1", "hydrogen_is": "H on metal", "metals_about_the_vacant_site_in_the_perfect_film": "In2Ga", "atoms_within_4_Å_of_the_defect_or_described_below,_by_their_numbers_in_this_cell,_xyz_in_Å": "the vacant site: 0.88 -3.38 -0.10; H 173: 0.00 0.00 0.00; Ga 56: -1.23 0.65 0.71; In 45: -0.13 -4.12 1.08; In 21: 2.16 -2.32 0.59; O 125: 0.62 -1.82 -1.16; In 29: 1.33 0.26 -1.46; In 33: 1.47 -3.62 -2.14; O 89: 0.79 1.31 1.98; O 134: -2.58 -0.38 -0.15; O 97: 3.27 -3.01 -1.18; O 88: -1.28 2.41 0.18; O 75: 1.00 -5.71 -1.52; O 105: 2.84 -0.28 0.19; In 5: -1.52 -2.09 -1.30; O 111: -1.96 -2.98 0.72; O 117: 1.71 2.27 -0.93; O 145: -1.76 0.39 2.46; O 116: -0.49 -3.49 -2.90; O 127: 1.50 -1.55 2.45; O 155: 0.14 1.17 -3.02; In 4: 0.69 3.09 0.85; O 144: 3.75 -3.50 1.60; O 153: 0.13 -6.23 1.58; O 119: -1.78 -5.52 -0.30; In 42: 2.57 0.30 2.28; O 122: 0.09 -4.04 3.30; In 34: -1.01 -5.46 -2.30; In 12: 1.63 6.22 0.27; Ga 55: -0.46 1.45 3.48; In 0: 4.59 -4.37 -0.21; O 106: 3.58 -6.15 0.48; O 94: 2.62 -0.52 -2.95; In 39: -3.32 -1.50 1.59; O 152: -2.48 -1.04 -2.94", "about_this_form": ["In r²SCAN this form's highest filled level lies over the conduction edge or within 0.3 eV of it, so in a larger cell the band may take its electrons.", "Its H is bonded as at charge +1, and metals nearby trap the two further electrons. Except in Ga-rich films with no In, such forms nearly always lie over their site's form at +1 in HSE06, even with the Fermi level at the conduction edge."], "nuclei": [{"nucleus": "²H of atom 173", "is": "an H on metal", "neighbours_(and_how_many_O_each_metal_has)": "Ga at 1.57 Å (3 O), In at 1.99 Å (5 O); nearest O at 2.24 and 2.51 Å", "C_Q_MHz": {"r²SCAN": 0.095, "LAK": 0.099, "HSE06": 0.096}, "η": {"r²SCAN": 0.09, "LAK": 0.08, "HSE06": 0.09}}, {"nucleus": "¹⁷O of atom 134", "is": "the most changed O within 4 Å", "neighbours_(and_how_many_O_each_metal_has)": "Ga at 1.91 Å (3 O), In at 2.20 Å (6 O), In at 2.22 Å (5 O), In at 2.31 Å (6 O)", "from_the_defect_Å": 2.61, "in_the_perfect_film": "Ga at 1.95 Å (5 O), In at 2.15 Å (6 O), In at 2.19 Å (5 O), In at 2.31 Å (6 O)", "moved_from_there_Å": 0.16, "in_the_perfect_film_in_r²SCAN": {"C_Q_MHz": -1.94, "η": 0.8}, "C_Q_MHz": {"r²SCAN": -0.97, "LAK": -0.9, "HSE06": -1.04}, "η": {"r²SCAN": 0.64, "LAK": 0.63, "HSE06": 0.68}}, {"nucleus": "⁷¹Ga of atom 56", "is": "the nearest metal to an H on metal", "neighbours": "O at 1.83, 1.84 and 1.91 Å; H at 1.57 Å; nearest metal Ga at 2.98 Å", "from_the_defect_Å": 1.57, "in_the_perfect_film": "O at 1.84, 1.88, 1.89, 1.95 and 2.24 Å; nearest metal Ga at 2.96 Å", "moved_from_there_Å": 0.22, "in_the_perfect_film_in_r²SCAN": {"C_Q_MHz": 16.7, "η": 0.5}, "C_Q_MHz": {"r²SCAN": 18.8, "LAK": 18.9, "HSE06": 19.2}, "η": {"r²SCAN": 0.79, "LAK": 0.78, "HSE06": 0.79}}, {"nucleus": "¹¹⁵In of atom 45", "is": "a metal with a share of the trapped electrons", "neighbours": "O at 2.18, 2.19, 2.23 and 2.56 Å; nearest metal In at 2.95 Å", "from_the_defect_Å": 1.73, "in_the_perfect_film": "O at 2.04, 2.10, 2.13, 2.14 and 2.31 Å; nearest metal Zn at 3.09 Å", "moved_from_there_Å": 0.35, "s_electrons_gained_in_r²SCAN": 0.18, "in_the_perfect_film_in_r²SCAN": {"C_Q_MHz": -172, "η": 0.55}, "C_Q_MHz": {"r²SCAN": 186, "LAK": 198, "HSE06": 200}, "η": {"r²SCAN": 0.6, "LAK": 0.67, "HSE06": 0.64}}], "other_atoms_within_4_Å": {"columns": "the atom (and its neighbours), its distance from the defect in Å, C_Q in MHz in the perfect film in r²SCAN, the same here in r²SCAN, LAK and HSE06, and η here in r²SCAN", "rows": ["In 21 (5 O) 1.79 100 122 126 129 0.78", "O 125 (In4, was In2Ga) 1.91 5.26 3.02 -2.87 3.33 0.96", "In 29 (5 O and 1 H, was 5 O) 1.99 -176 -139 -138 -148 0.81", "In 33 (5 O) 2.14 267 -201 -197 -209 0.76", "O 89 (In2Ga, was In2Ga2) 2.51 2.46 4.54 4.27 4.72 0.15", "O 97 (In4) 2.65 0.93 1.96 1.79 2.10 0.56", "O 88 (In2Ga) 2.73 -3.92 -3.58 -3.33 -3.78 0.87", "O 75 (In4) 2.74 2.68 3.19 3.03 3.37 0.76", "O 105 (In3Zn) 2.86 2.75 3.00 2.84 3.14 0.30", "In 5 (6 O) 2.90 -186 135 136 145 0.92", "O 111 (In4) 2.99 2.30 2.11 1.95 2.19 0.76", "O 117 (In3) 2.99 5.63 5.58 5.17 5.91 0.50", "O 145 (InGa2Zn) 3.05 4.73 4.54 4.14 4.81 0.21", "O 116 (In4) 3.12 -1.97 -3.02 -2.98 -3.12 0.51", "O 127 (In2Ga) 3.20 4.70 4.63 4.24 4.80 0.73", "O 155 (In3, was In4) 3.24 3.14 4.45 4.12 4.68 0.21", "In 4 (6 O) 3.28 -224 217 215 226 0.92", "O 144 (In3Zn) 3.33 3.28 3.08 2.75 3.39 0.38", "O 153 (In3Zn) 3.40 -1.29 1.16 1.10 1.26 0.48", "O 119 (In4) 3.42 -2.31 2.93 2.77 3.11 0.92", "In 42 (5 O) 3.44 282 271 267 282 0.85", "O 122 (InGaZn2, was InGaZn) 3.55 3.88 2.58 2.55 2.69 0.33", "In 34 (5 O) 3.57 189 209 207 218 0.70", "In 12 (6 O) 3.73 -142 -134 -132 -141 0.69", "Ga 55 (5 O) 3.79 7.6 -6.5 -6.6 -6.8 0.59", "In 0 (6 O) 3.84 -170 -177 -176 -187 0.36", "O 106 (In3Zn) 3.91 2.49 2.42 2.19 2.67 0.85", "O 94 (In2Ga) 3.98 4.50 4.93 4.55 5.20 0.32", "In 39 (6 O) 3.98 157 166 165 177 0.85", "O 152 (In2Ga) 3.99 4.49 4.50 4.27 4.69 0.65"]}, "run_times": ["r²SCAN ground state, with core levels and field gradients, in VASP, 2 runs (174 atoms): 553 to 924 s each on 16 vCPUs (AMD EPYC, Intel Xeon).", "LAK ground state, with core levels and field gradients, in VASP (174 atoms): 847 s on 16 vCPUs (Intel Xeon).", "HSE06 ground state, with core levels and field gradients, in VASP (174 atoms): 4,069 s on 16 vCPUs (AMD EPYC)."]}